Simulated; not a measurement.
{"formula": "SrCa2In2Ge", "space_group": "Cmcm", "property": "surface energy and work function", "of": {"face": "(0 1 0)", "termination": "Sr, with 2 Ca at 0.29 Å beneath it as cut"}, "method": {"name": "r²SCAN on a slab", "program": "dft", "known_error": "In our r²SCAN tests, work functions were 0.2 eV too low on average and up to 0.7 (37 faces of 16 crystals), and five elements' mean surface energies within 21% of measurement; compounds' are untested."}, "notes": ["The surface stress is rough: in our test on one face of a metal, it went from 0.8 to 1.9 N/m with the mesh and the thickness.", "The cut breaks 12.9 Sr–Ca (3.99 Å), 6.5 Ca–In (3.41 Å) and 3.2 Sr–Ge (3.31 Å) bonds per nm², for the two new faces together.", "The slab is bare and stoichiometric. A learned potential (PET-OMat) chose its cut and starting positions, from which r²SCAN relaxed it. A reconstruction may have been missed, and no other thickness was tried."], "values": {"surface_energy_J_per_m2": 0.44, "work_function_eV": 2.74, "tensile_surface_stress_averaged_over_directions_N_per_m": 0.7, "outer_atoms_move_out_from_slab_middle_A": {"Sr": 0.06}}, "structure": {"cell": {"a": 4.571, "b": 11.782, "c": 13.56}, "sites": [["Sr", "4c", 0, 0.1554, 0.25], ["Ca", "8f", 0, 0.131, 0.5965], ["In", "8f", 0, 0.4198, 0.5823], ["Ge", "4c", 0, 0.4367, 0.25]], "relaxed_in": "r²SCAN", "starting_structure": "a calculated one from the Materials Project", "slab": {"atoms": 24, "thickness_A": 11.8, "surface_cell": {"a": 4.57, "b": 13.56, "gamma": 90.0}}}, "ground_state": {"method": "r²SCAN", "program": "dft", "energy_above_hull_meV_per_atom": 60, "magnetic_order": "none"}, "run_times": {"this_property": ["The learned potential PET-OMat, first guess at the structure, which DFT may not use (12 atoms): 10 s on 4 vCPUs (AMD EPYC).", "The learned potential PET-OMat, screening and relaxations of candidate slabs, 3 runs (at most 112 atoms): from 30 s (1 face) to 7.3 min (14 faces) on 16 vCPUs (AMD EPYC), summing to 8.4 min.", "r²SCAN relaxation in a fixed cell, 3 runs (cell with vacuum): from 16 s (12 atoms, 64 k-points, 4 steps) to 70 s (60 atoms, 12 k-points, 6 steps) on 16 vCPUs (AMD EPYC), summing to 1.9 min.", "r²SCAN single point, 6 runs: from 17 s (12 atoms, 144 k-points, cell with vacuum) to 68 s (60 atoms, 20 k-points, cell with vacuum) on 16 vCPUs (AMD EPYC), summing to 3.8 min.", "Together these used 3.8 vCPU-hours.", "These runs were for 3 cuts of its faces together."]}}